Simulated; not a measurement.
{"formula": "LaPt2Ge3", "space_group": "I4/mmm", "property": "optical response and colour of a metal", "method": {"name": "r²SCAN", "program": "dft", "known_error": "In our tests on 21 metals, its reflectance near 633 nm missed the measured one by 4 percentage points in the median, but by 19 to 28 in copper, TiN and AuAl₂, and in an earlier test by 38 in VN."}, "notes": ["The spectrum is that of independent particles, without local fields or spin–orbit coupling. The free electrons' damping isn't calculated, but taken as 0.1 eV. The transitions between bands are smeared by 0.1 eV, and their lifetimes, which would smooth peaks and dips, are left out.", "A reflectance is a flat surface's at normal incidence, and the colour is that of its mirror reflection in daylight. They and ε are means over polarisations. The film is free-standing and has that mean ε, and the sunlight is AM1.5G. The sphere is far smaller than the wavelength, and a value for a range is a mean over photon energy. The dip is the lowest clear local minimum from 390 to 750 nm, and its place is only rough.", "r²SCAN misplaces the f levels of La, so the transitions from or to them are unreliable.", "The lowest plasmon is taken as the first energy at which ε₁ rises through zero with an ε₂ under 2, or under 5 if that zero is sharp. The strongest peak of energy loss can lie far higher. Over 8 eV ε₁ often grazes zero, so the plasmon can be many eV wide, and another zero could have counted. Its energy hasn't been tested against measurement."], "structure": {"cell": {"a": 4.313, "c": 25.508}, "sites": [["La", "4e", 0, 0, 0.1499], ["Pt", "4d", 0, 0.5, 0.25], ["Pt", "4e", 0, 0, 0.402], ["Ge", "4e", 0, 0, 0.304], ["Ge", "8g", 0, 0.5, 0.0484]], "relaxed_in": "r²SCAN", "starting_structure": "a guess, made by putting other elements into a known structure and scaling its cell"}, "values": {"unscreened_plasma_energy_of_free_electrons_eV": 4.08, "least_unscreened_plasma_energy_over_polarisations_eV": 3.06, "polarisation_of_plasmon_and_onset": "across c", "lowest_plasmon_eV": 14.5, "interband_onset_eV": null, "reflectance_percent": {"450 nm": 47, "550 nm": 43, "633 nm": 48, "650 nm": 48}, "permittivity_at_633_nm": {"ε1": 1.7, "ε2": 15}, "dip_in_reflectance": {"wavelength_nm": 550, "reflectance_percent": 43}, "interband_ε2": {"0.5 eV": 37, "0.75 eV": 30, "1 eV": 34, "1.25 eV": 21, "1.5 eV": 15, "2 eV": 15, "3 eV": 12, "5 eV": 9.0}, "colour_CIELAB": {"L*": 73, "a*": 3, "b*": -2, "C*": 3}, "sunlight_absorbed_by_an_opaque_piece_percent": 46, "daylight_through_a_10_nm_film_percent": 31, "width_of_hyperbolic_range_eV": 0.0, "absorption_of_a_small_sphere_in_water_um2_per_um3": {"400 to 700 nm": 16, "700 to 1350 nm": 7.2}, "mean_interband_ε2_from_800_to_2500_nm": 27}, "ground_state": {"method": "r²SCAN", "program": "dft", "energy_above_hull_meV_per_atom": 75, "magnetic_order": "none"}, "notes_on_the_results": {"notes": ["The free electrons' plasma energy is 4.08 eV (4.5 across c and 3.1 along c). The plasmon is given for light polarised across c, where the crystal conducts best. That polarisation's ε₁ first rises through zero at 2.11 eV, but with an ε₂ of 14 that is too damped to count as a plasmon. The lowest zero that is sharp, or has little loss, is the plasmon at 14.50 eV.", "For light polarised across c, the ε₂ of the transitions between bands is already over 1 at 0.3 eV, the lowest energy that is looked at, so no onset is given. A clear window, in which it stays under 1 just above the plasmon, is looked for only where the plasmon lies under 5 eV.", "At 633 nm, by axis, ε is −0.59 + 16i across c and 6.2 + 14i along c. Depending on the polarisation, it reflects 51% across c and 42% along c, a contrast of 9 points.", "The absorption of a small sphere of it in water has no strong, clear peak between 0.5 and 5 eV, but rises to 55 μm² per μm³ by 5 eV. The sphere's plasmon needs ε₁ near −3.5 and a small ε₂.", "From 2.57 eV to 3.42 eV, ε₁ is negative for one polarisation and positive for another, and that is the widest of several such stretches. But to count as hyperbolic it has to be larger in size than ε₂ in both, and no such range is 0.05 eV wide. Within that stretch it comes nearest at 3.04 eV, where ε is −1.8 + 12i across c and 5.8 + 13i along c."]}, "run_times": {"this_property": ["r²SCAN single point with independent-particle optics (12 atoms, 256 k-points, 128-point k-mesh for the optics, 205 bands, k·p interpolation between the k-points): 93 s on 4 vCPUs (AMD EPYC)."]}}